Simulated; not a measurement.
{"formula": "Ba5InGa2", "space_group": "I4/mcm", "property": "surface energy and work function", "of": {"face": "(1 0 1)", "terminations": ["Ba, with In at 0.57 Å beneath it as cut", "Ga, with Ba at 0.45 Å beneath it as cut"]}, "method": {"name": "r²SCAN on a slab", "program": "dft", "known_error": "In our r²SCAN tests on four faces of Fe and Ni, work functions were 0.25 to 1.0 eV too low, and Fe's mean surface energy matched measurement; other magnets' are untested."}, "notes": ["The slab was started in the crystal's magnetic order, and no other was tried at the face.", "The surface stress is rough: in our test on one face of a metal, it went from 0.8 to 1.9 N/m with the mesh and the thickness.", "The slab's two sides differ, so its energy and stress are their means, and any pair of numbers is in the order of the terminations.", "The slab is bare and stoichiometric. A learned potential (PET-OMat) chose its cut and starting positions, from which r²SCAN relaxed it, with its middle held. A reconstruction may have been missed, and no other thickness was tried."], "caution": "Some of these results are doubtful; see the notes after them.", "values": {"mean_surface_energy_J_per_m2": 0.47, "work_function_eV": [2.42, 2.46], "mean_tensile_surface_stress_averaged_over_directions_N_per_m": 0.1, "outer_atoms_move_out_from_slab_middle_A": [{"Ba": -0.09}, {"Ga": -0.72}]}, "structure": {"cell": {"a": 8.832, "c": 17.444}, "sites": [["Ba", "4c", 0, 0, 0], ["Ba", "16l", 0.1823, 0.6823, 0.1405], ["In", "4a", 0, 0, 0.25], ["Ga", "8h", 0.4008, 0.9008, 0]], "relaxed_in": "r²SCAN", "starting_structure": "a calculated one from the Alexandria database", "slab": {"atoms": 32, "thickness_A": 15.8, "surface_cell": {"a": 8.83, "b": 10.73, "gamma": 114.3}}}, "ground_state": {"method": "r²SCAN", "program": "dft", "energy_above_hull_meV_per_atom": 16, "magnetic_order": "ferromagnetic"}, "notes_on_the_results": {"notes": ["The cut breaks 13.9 Ba–Ba (4.06 to 4.57 Å), 8.1 Ba–Ga (3.57 to 3.67 Å) and 5.8 Ba–In (3.76 to 4.36 Å) bonds per nm², for the two new faces together.", "Another cut of this face gives 0.5 J/m², as the mean of its two sides.", "Another cut of this face, which the learned potential puts about as low or lower, wasn't calculated to the end or failed a check.", "The remaining notes are on the crystal's structure and ground state.", "DFT often gives a metal weak moments that the real one lacks, so this one's may not be real."]}, "run_times": {"this_property": ["The learned potential PET-OMat, first guess at the structure, which DFT may not use (16 atoms): 9 s on 4 vCPUs (AMD EPYC).", "The learned potential PET-OMat, screening and relaxations of candidate slabs, 3 runs (at most 96 atoms): from 48 s (1 face) to 5.8 min (13 faces) on 16 vCPUs, summing to 7.7 min.", "r²SCAN relaxation in a fixed cell, 7 runs (spin-polarised, cell with vacuum): from 84 s (32 atoms, 25 k-points, 5 steps) to 20 min (64 atoms, 12 k-points, 10 steps) on 16 vCPUs, summing to 69 min.", "r²SCAN single point, 10 runs (spin-polarised): from 87 s (32 atoms, 49 k-points, cell with vacuum) to 18 min (32 atoms, 42 k-points, cell with vacuum) on 16 vCPUs, summing to 80 min.", "Together these used 42 vCPU-hours.", "These runs were for 6 cuts of its faces together."]}}